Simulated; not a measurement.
{"subject": "A step of wet etching: the Ge–H bond of Ge(GeH₃)F₂–H, attacked in water by peracetic acid, as an oxidant, with 3 further water molecules", "context": "The cluster is a free molecule that stands for one site of germanium, with no lattice to hold it. The etchant is met in mixtures of HF, H₂O₂ and acetic acid. Clusters and etchants are crossed systematically, so this needn't be a workable etch, and one step's rate isn't a film's etch rate.", "cluster_smiles": "[F][Ge:1]([F])([GeH3])[H:2]", "etchant_smiles": "[OH:3][O:4]C(C)=O", "numbered_atoms": "1 is the centre, 2 leaves it, and 3 or an atom like it attacks, and parts from 4. Protons on N, O, S and halogens are free to move, so the names are of the starting forms.", "total_charge": 0, "method": {"search": "A learned potential (OrbMol-v2), with a correction for the solvent that we fitted to DFT, searched at random for the complexes, intermediates and saddles, with protons passing directly or by way of the other molecules. It kept only paths on which the named etchant breaks the named bond, though a water may bind the centre too, and which leave the cluster's other bonds whole. So an attack by another of the molecules, on another bond or on a capping group may be faster. Most of that search ran on a quicker network that we taught to copy the potential, which then refined the lowest. A further search sought only a 1,2-shift, in which the oxidant's O binds one end of the bond, and the other end moves on to it as the oxidant splits. All structures are closed shells, so no path by way of radicals, or of the solid's own electrons and holes, was searched.", "structures_and_vibrations": "B3LYP-D4 in PySCF, in a C-PCM continuum of water with SMD's radii (but at least 2 Å for metals), then converged the lowest candidates, followed each saddle downhill to both its ends by relaxations in short steps, and gave the vibrations, by differences of its forces. Its basis is def2-SVP on H to F, and def2-TZVP on heavier atoms without the main groups' f functions, with diffuse functions on N, chalcogens and halogens. Every structure, vibration and energy here is from DFT or beyond. ", "energies": "Final energies are single points by PySCF, in the def2-TZVPD basis with density fitting, in SMD's continuum of water at 25 °C, with SMD18's radii for Br and I and at least 2 Å for each metal. Elements past Kr have def2's scalar-relativistic core potentials, and there is no other relativity, no spin–orbit coupling and no counterpoise correction. The second continuum is C-PCM, with 1.2 times the van der Waals radii (1.32 Å for H, and at least 2.4 Å for metals) and no surface tensions. The values in a vacuum are on the same structures. There most ions with two or more negative charges don't bind their last electrons, which only the basis holds in. CCSD(T) is a composite estimate of its basis limit in a vacuum, with ωB97M-V's solvation energy added: Hartree–Fock in quadruple zeta, MP2's correlation extrapolated from triple and quadruple zeta (both by PySCF), and Psi4's DLPNO-CCSD(T) less its local MP2 in triple zeta, with its normal cut-offs, but for a tight one on pairs and looser ones on triples. The bases are jun-cc-pV(n+d)Z for H, B to F and Al to Cl, cc-pwCVnZ for the d block, and aug-cc-pwCVnZ less its highest diffuse shell for the heavier p block, with core potentials from Cu on. The d block's outer cores and the heavier p block's d shells are correlated, and other cores are frozen. On 14 small reactions of ours, the local approximation was 0.014 eV (0.6% of their mean size) from canonical CCSD(T) on average, and at most 0.04 eV (3%), and bound every complex a little too weakly.", "charges_and_bond_orders": "Charges, Wiberg's bond orders (both in intrinsic atomic orbitals) and frontier levels are ωB97M-V's in SMD. Atoms are numbered by their lines in that point's own structure, and angles are in degrees.", "free_energies": "A free energy adds to each method's energy the zero-point and thermal terms of a rigid rotor and harmonic oscillator, with Grimme's free-rotor entropy for soft modes, at 1 mol/L. Each state is the lowest arrangement that was found for it, with no symmetry number or entropy of conformers, so values are for one bond. Changes of conformer and of hydrogen bonds, the moves of protons away from an intermediate's centre or within the reactants' and products' complexes, and a metal's uptake of water are all taken to be fast.", "barriers_and_rates": "The barrier is the largest rise in free energy along the path, from the separate reactants, their complex, or any intermediate that is reached before that rise's top. B3LYP-D4, with estimated thermal terms, judges which minima off the path are so reached. But where such a minimum seemed deep enough to raise the barrier, and its way in lay within about 30 kJ/mol of that top, ωB97M-V at 25 °C settles it for all methods. Every method's barrier is along the path that is lowest by ωB97M-V, which needn't be its own lowest. Rates are Eyring's, with no tunnelling or recrossing. The continuum is that of pure water at 25 °C at every temperature, which is a rough stand-in for a hot or concentrated bath, and its own entropy is counted in the energy. Bringing molecules together costs a gas's entropy here, so a barrier from the separate reactants probably grows too fast with temperature, by roughly 15 kJ/mol in 100 K, and these rates give no reliable activation energy."}, "known_errors": "These calculations missed their check against measurements, in every method. On 31 measured rates of molecules in water, ωB97M-V's barriers are 13 kJ/mol (17%) off on average, which is over a hundredfold in rate. It orders 49 of 53 clearly different pairs of molecules' rates rightly, but its differences are about as far off as the measured ones are large. Against 19 etch rates of Si, Ge and their compounds, each taken as one site's barrier, it's 27 kJ/mol (30%) off, and orders only 16 of 21 clear pairs rightly, so it doesn't predict selectivities. Its 22 activation energies are 30 kJ/mol (51%) too low on average. No molecule tested an oxidation, fluoride's attack on Si, or any bond of Si or Ge but Si–O, and nothing tested HfO₂, ZrO₂, a low-k film or any III–V compound but AlN. For bonds of Ge, ωB97M-V rightly makes SiGe slower than Si in TMAH, but with a barrier 40 kJ/mol (46%) too high. That of Ge in H₂O₂ is 57 (83%) too high, which wrongly makes it slower than Si there, though it really etches far faster. In our oxidations by peroxides, ωB97M-V is on average 14 kJ/mol (about 12% of the barrier) above CCSD(T) at 100 highest saddles whose O–O is over 1.7 Å, by up to 49, but on average level with it at 292 shorter ones. So a barrier with a long O–O is probably too high, and its choice between two mechanisms with unlike O–O lengths is unreliable. The products' complex is the lowest oxidised form that was found, which may lie further steps beyond the last saddle. In our own tests, three new searches in place of the one, with an earlier and less thorough way of following them up, moved 102 barriers by 4 kJ/mol (6%) on average, 13 of them by over 10, and by at most 26. Converging and vibrating the structures again in a triple-zeta basis on every atom moved 21 smaller cases' barriers by 1.2 kJ/mol (1.4%) on average, and by at most 4. The forces leave out the grid's response. Adding it, on a finer grid, moved 34 structures' free energies by 0.3 kJ/mol on average (0.4% of a typical barrier), and by at most 3.", "separate_reactants": {"about": "The zero of every level is the cluster alone at 1 mol/L, and the etchant together with its waters at 1 mol/L, each in the continuum.", "cluster": {"centre": "Ge2", "centre's_charge": 1.17, "centre's_neighbours": [{"atoms": "Ge2–H5", "group": "H, which leaves", "length_ang": 1.536, "bond_order": 0.91, "charge": -0.09}, {"atoms": "Ge2–F1", "group": "F", "length_ang": 1.795, "bond_order": 0.61, "charge": -0.6, "hydrogen_bonds_accepted": 0, "angle_from_the_leaving_atom": 104}, {"atoms": "Ge2–F3", "group": "F", "length_ang": 1.794, "bond_order": 0.61, "charge": -0.6, "hydrogen_bonds_accepted": 0, "angle_from_the_leaving_atom": 104}, {"atoms": "Ge2–Ge4", "group": "GeH₃", "length_ang": 2.443, "bond_order": 0.94, "charge": 0.31, "angle_from_the_leaving_atom": 128}], "highest_filled_eV": -10.334, "lowest_empty_eV": 1.119}, "etchant_with_its_waters": {"molecules": "C₂H₄O₃ + 3 H₂O", "highest_filled_eV": -11.032}}, "mechanism": "oxidation in several steps", "lowest_path_found": [{"point": "the reactants' complex", "molecules": "C₂H₄O₃ + Ge₂H₄F₂ + 3 H₂O", "free_energy_at_25_C_kJ_per_mol": {"ωB97M-V": 23.3, "PBE0-D3(BJ)": 26.5, "r²SCAN-D4": 22.5, "LC-ωPBE-D3(BJ)": 26.6, "ωB97M-V in C-PCM": 23.4}, "energy_without_thermal_terms_by_ωB97M-V_kJ_per_mol": -31.8, "centre": "Ge2", "centre's_charge": 1.13, "centre's_neighbours": [{"atoms": "Ge2–H5", "group": "H, which leaves", "length_ang": 1.531, "bond_order": 0.91, "charge": -0.08}, {"atoms": "Ge2–F1", "group": "F", "length_ang": 1.807, "bond_order": 0.58, "charge": -0.57, "hydrogen_bonds_accepted": 1, "angle_from_the_leaving_atom": 105}, {"atoms": "Ge2–F3", "group": "F", "length_ang": 1.81, "bond_order": 0.58, "charge": -0.61, "hydrogen_bonds_accepted": 0, "angle_from_the_leaving_atom": 102}, {"atoms": "Ge2–Ge4", "group": "GeH₃", "length_ang": 2.442, "bond_order": 0.94, "charge": 0.31, "angle_from_the_leaving_atom": 131}]}, {"point": "saddle 1", "what": "Between the two ends of its descents, Ge2–O6 forms and H23 moves from O6 to O12.", "unstable_mode_per_cm": "440i", "that_mode_mostly_changes": ["O6–H23", "O12–H23"], "free_energy_at_25_C_kJ_per_mol": {"ωB97M-V": 33.7, "PBE0-D3(BJ)": 33.0, "r²SCAN-D4": 23.2, "LC-ωPBE-D3(BJ)": 35.5, "ωB97M-V in C-PCM": 35.1}, "energy_without_thermal_terms_by_ωB97M-V_kJ_per_mol": -14.9, "note": "By ωB97M-V, with the thermal terms, it lies under a neighbouring minimum, and so is no barrier from that side.", "centre": "Ge2", "centre's_charge": 1.12, "centre's_neighbours": [{"atoms": "Ge2–H5", "group": "H, which leaves", "length_ang": 1.532, "bond_order": 0.9, "charge": -0.1}, {"atoms": "Ge2–F1", "group": "F", "length_ang": 1.855, "bond_order": 0.51, "charge": -0.65, "hydrogen_bonds_accepted": 0, "angle_from_the_leaving_atom": 97}, {"atoms": "Ge2–F3", "group": "F", "length_ang": 1.819, "bond_order": 0.56, "charge": -0.58, "hydrogen_bonds_accepted": 1, "angle_from_the_leaving_atom": 110}, {"atoms": "Ge2–Ge4", "group": "GeH₃", "length_ang": 2.44, "bond_order": 0.94, "charge": 0.29, "angle_from_the_leaving_atom": 134}, {"atoms": "Ge2–O6", "group": "O(O)", "length_ang": 2.248, "bond_order": 0.27, "charge": -0.43, "hydrogen_bonds_accepted": 1, "angle_from_the_leaving_atom": 80}], "other_changing_bonds": [{"atoms": "O6–H23", "length_ang": 1.223, "bond_order": 0.41}, {"atoms": "O12–H23", "length_ang": 1.193, "bond_order": 0.43}]}, {"point": "intermediate 1", "what": "an adduct", "molecules": "Ge₂C₂H₇O₃F₂⁻ + H₃O⁺ + 2 H₂O", "free_energy_at_25_C_kJ_per_mol": {"ωB97M-V": 42.7, "PBE0-D3(BJ)": 41.2, "r²SCAN-D4": 31.6, "LC-ωPBE-D3(BJ)": 43.1, "ωB97M-V in C-PCM": 50.5}, "energy_without_thermal_terms_by_ωB97M-V_kJ_per_mol": -14.7, "centre": "Ge2", "centre's_charge": 1.11, "centre's_neighbours": [{"atoms": "Ge2–H5", "group": "H, which leaves", "length_ang": 1.536, "bond_order": 0.89, "charge": -0.11}, {"atoms": "Ge2–F1", "group": "F", "length_ang": 1.884, "bond_order": 0.47, "charge": -0.67, "hydrogen_bonds_accepted": 0, "angle_from_the_leaving_atom": 94}, {"atoms": "Ge2–F3", "group": "F", "length_ang": 1.828, "bond_order": 0.55, "charge": -0.58, "hydrogen_bonds_accepted": 1, "angle_from_the_leaving_atom": 111}, {"atoms": "Ge2–Ge4", "group": "GeH₃", "length_ang": 2.44, "bond_order": 0.94, "charge": 0.27, "angle_from_the_leaving_atom": 135}, {"atoms": "Ge2–O6", "group": "O(O)", "length_ang": 2.102, "bond_order": 0.37, "charge": -0.47, "hydrogen_bonds_accepted": 1, "angle_from_the_leaving_atom": 82}]}, {"point": "saddle 2", "what": "Between the two ends of its descents, H5–O6 forms, Ge2–H5 breaks, O6–O7 breaks and H17 moves from O12 to O10.", "unstable_mode_per_cm": "768i", "that_mode_mostly_changes": ["H5–O6"], "free_energy_at_25_C_kJ_per_mol": {"ωB97M-V": 126.8, "PBE0-D3(BJ)": 105.7, "r²SCAN-D4": 68.6, "LC-ωPBE-D3(BJ)": 147.0, "ωB97M-V in C-PCM": 131.1}, "energy_without_thermal_terms_by_ωB97M-V_kJ_per_mol": 75.2, "centre": "Ge2", "centre's_charge": 1.2, "centre's_neighbours": [{"atoms": "Ge2–H5", "group": "H, which leaves", "length_ang": 1.651, "bond_order": 0.58, "charge": -0.06}, {"atoms": "Ge2–F1", "group": "F", "length_ang": 1.853, "bond_order": 0.51, "charge": -0.59, "hydrogen_bonds_accepted": 1, "angle_from_the_leaving_atom": 90}, {"atoms": "Ge2–F3", "group": "F", "length_ang": 1.854, "bond_order": 0.51, "charge": -0.59, "hydrogen_bonds_accepted": 1, "angle_from_the_leaving_atom": 141}, {"atoms": "Ge2–Ge4", "group": "GeH₃", "length_ang": 2.442, "bond_order": 0.91, "charge": 0.29, "angle_from_the_leaving_atom": 116}, {"atoms": "Ge2–O6", "group": "O(O)", "length_ang": 1.864, "bond_order": 0.65, "charge": -0.53, "hydrogen_bonds_accepted": 0, "angle_from_the_leaving_atom": 57}], "other_changing_bonds": [{"atoms": "H5–O6", "length_ang": 1.68, "bond_order": 0.24}, {"atoms": "O6–O7", "length_ang": 1.718, "bond_order": 0.62}]}, {"point": "the products' complex", "molecules": "Ge₂H₄OF₂ + C₂H₄O₂ + 3 H₂O", "free_energy_at_25_C_kJ_per_mol": {"ωB97M-V": -368.3, "PBE0-D3(BJ)": -366.8, "r²SCAN-D4": -364.9, "LC-ωPBE-D3(BJ)": -370.0, "ωB97M-V in C-PCM": -355.5}, "energy_without_thermal_terms_by_ωB97M-V_kJ_per_mol": -431.1, "centre": "Ge2", "centre's_charge": 1.43, "centre's_neighbours": [{"atoms": "Ge2–H5", "group": "H(O), which leaves", "length_ang": 2.333, "bond_order": 0, "charge": 0.39}, {"atoms": "Ge2–F1", "group": "F", "length_ang": 1.8, "bond_order": 0.58, "charge": -0.57, "hydrogen_bonds_accepted": 1}, {"atoms": "Ge2–F3", "group": "F", "length_ang": 1.776, "bond_order": 0.63, "charge": -0.58, "hydrogen_bonds_accepted": 0}, {"atoms": "Ge2–Ge4", "group": "GeH₃", "length_ang": 2.452, "bond_order": 0.9, "charge": 0.34}, {"atoms": "Ge2–O6", "group": "OH", "length_ang": 1.777, "bond_order": 0.8, "charge": -0.84, "hydrogen_bonds_accepted": 1}]}], "barrier": {"at_25_C_kJ_per_mol": {"ωB97M-V": 126.8, "PBE0-D3(BJ)": 105.7, "r²SCAN-D4": 68.6, "LC-ωPBE-D3(BJ)": 147.0, "ωB97M-V in C-PCM": 131.1}, "range_over_the_methods_kJ_per_mol": 78.4, "that_range_as_percent_of_ωB97M-V's_barrier": 62, "by_ωB97M-V_it_runs": "from the separate reactants to saddle 2", "its_parts_by_ωB97M-V_kJ_per_mol": {"energy_in_a_vacuum": 62.8, "the_continuum": 12.3, "zero_point_energy": -1.5, "thermal_enthalpy": 0.2, "minus_T_times_entropy": 53.0}, "the_same_rise_by_the_structures'_B3LYP-D4_kJ_per_mol": 101.2}, "rates": [{"celsius": 25, "barrier_by_ωB97M-V_kJ_per_mol": 126.8, "log10_of_the_rate_per_second_with_1_mol_per_L_of_etchant": {"ωB97M-V": -9.4, "PBE0-D3(BJ)": -5.7, "r²SCAN-D4": 0.8, "LC-ωPBE-D3(BJ)": -13.0, "ωB97M-V in C-PCM": -10.2}, "log10_of_the_dilute_rate_constant_from_the_separate_reactants_by_ωB97M-V_L_per_mol_s": -9.4}, {"celsius": 80, "barrier_by_ωB97M-V_kJ_per_mol": 137.2, "log10_of_the_rate_per_second_with_1_mol_per_L_of_etchant": {"ωB97M-V": -7.4, "PBE0-D3(BJ)": -4.3, "r²SCAN-D4": 1.2, "LC-ωPBE-D3(BJ)": -10.4, "ωB97M-V in C-PCM": -8.1}}], "another_path": {"mechanism": "oxidation in one step", "points": ["the reactants' complex", {"point": "saddle 3", "what": "Between the two ends of its descents, Ge2–O6 forms, Ge2–O13 forms, H5–O6 forms, Ge2–H5 breaks, O6–O7 breaks, H17 moves from O6 to O12 and H26 moves from O13 to O10.", "unstable_mode_per_cm": "853i", "that_mode_mostly_changes": ["H5–O6", "Ge2–H5"], "free_energy_at_25_C_kJ_per_mol": {"ωB97M-V": 138.7, "PBE0-D3(BJ)": 107.6, "r²SCAN-D4": 66.1, "LC-ωPBE-D3(BJ)": 162.3, "ωB97M-V in C-PCM": 142.9}, "energy_without_thermal_terms_by_ωB97M-V_kJ_per_mol": 93.3, "centre": "Ge2", "centre's_charge": 1.16, "centre's_neighbours": [{"atoms": "Ge2–H5", "group": "H, which leaves", "length_ang": 1.65, "bond_order": 0.59, "charge": 0.03}, {"atoms": "Ge2–F1", "group": "F", "length_ang": 1.817, "bond_order": 0.57, "charge": -0.61, "hydrogen_bonds_accepted": 0, "angle_from_the_leaving_atom": 99}, {"atoms": "Ge2–F3", "group": "F", "length_ang": 1.79, "bond_order": 0.62, "charge": -0.58, "hydrogen_bonds_accepted": 0, "angle_from_the_leaving_atom": 105}, {"atoms": "Ge2–Ge4", "group": "GeH₃", "length_ang": 2.464, "bond_order": 0.9, "charge": 0.33, "angle_from_the_leaving_atom": 130}, {"atoms": "Ge2–O6", "group": "OH(O)", "length_ang": 2.915, "bond_order": 0.11, "charge": -0.44, "hydrogen_bonds_accepted": 0, "angle_from_the_leaving_atom": 10}, {"atoms": "Ge2–O13", "group": "OH₂", "length_ang": 2.6, "bond_order": 0.14, "charge": -0.72, "hydrogen_bonds_accepted": 1, "angle_from_the_leaving_atom": 72}], "other_changing_bonds": [{"atoms": "H5–O6", "length_ang": 1.324, "bond_order": 0.31}, {"atoms": "O6–O7", "length_ang": 1.754, "bond_order": 0.59}, {"atoms": "O6–H17", "length_ang": 1.021, "bond_order": 0.67}]}, "the products' complex"], "barrier_at_25_C_kJ_per_mol": {"ωB97M-V": 138.7, "PBE0-D3(BJ)": 107.6, "r²SCAN-D4": 66.1, "LC-ωPBE-D3(BJ)": 162.3, "ωB97M-V in C-PCM": 142.9}}, "other_minima": [{"point": "intermediate 2", "what": "an adduct", "molecules": "Ge₂H₆OF₂ + C₂H₄O₃ + 2 H₂O", "free_energy_at_25_C_kJ_per_mol": {"ωB97M-V": 18.7, "PBE0-D3(BJ)": 23.5, "r²SCAN-D4": 16.8, "LC-ωPBE-D3(BJ)": 22.4, "ωB97M-V in C-PCM": 21.3}, "energy_without_thermal_terms_by_ωB97M-V_kJ_per_mol": -41.4, "centre": "Ge2", "centre's_charge": 1.1, "centre's_neighbours": [{"atoms": "Ge2–H5", "group": "H, which leaves", "length_ang": 1.53, "bond_order": 0.91, "charge": -0.09}, {"atoms": "Ge2–F1", "group": "F", "length_ang": 1.797, "bond_order": 0.6, "charge": -0.59, "hydrogen_bonds_accepted": 0, "angle_from_the_leaving_atom": 109}, {"atoms": "Ge2–F3", "group": "F", "length_ang": 1.895, "bond_order": 0.46, "charge": -0.62, "hydrogen_bonds_accepted": 1, "angle_from_the_leaving_atom": 94}, {"atoms": "Ge2–Ge4", "group": "GeH₃", "length_ang": 2.436, "bond_order": 0.94, "charge": 0.29, "angle_from_the_leaving_atom": 132}, {"atoms": "Ge2–O13", "group": "OH₂", "length_ang": 2.245, "bond_order": 0.28, "charge": -0.72, "hydrogen_bonds_accepted": 0, "angle_from_the_leaving_atom": 83}]}], "net_reaction": {"about": "That bond's reaction with the neutral reagent, between separate molecules in the continuum with no explicit water, each at 1 mol/L but for water, which is pure. The path's own products may differ from these, as by taking up water. Against eight measured equilibria, ωB97M-V's net reactions are 28 kJ/mol (109%) too favourable for the four in which HF replaces a borate's OH, and 6 (47%) off on average for the rest.", "smiles": "CC(=O)OO + [F][GeH]([F])[GeH3] >> CC(=O)O + [OH][Ge]([F])([F])[GeH3]", "free_energy_at_25_C_kJ_per_mol": {"ωB97M-V": -389.4, "PBE0-D3(BJ)": -382.1, "r²SCAN-D4": -378.7, "LC-ωPBE-D3(BJ)": -390.3, "CCSD(T)": -397.7, "ωB97M-V in C-PCM": -381.7}, "energy_without_thermal_terms_by_ωB97M-V_kJ_per_mol": -395.0}, "other_saddles_or_held_points": {"about": "These are the structures' own B3LYP-D4 energies, with no thermal terms, above the reactants' complex. None is on the paths above.", "list": [{"between": ["the reactants' complex", "intermediate 2"], "is_a_saddle": false, "energy_kJ_per_mol": 9.3, "changing_bonds_ang": ["Ge–O 3.46"]}, {"between": ["the products' complex", "intermediate 2"], "is_a_saddle": true, "energy_kJ_per_mol": 81.2, "changing_bonds_ang": ["Ge–H 1.64", "Ge–O 2.82", "H–O 1.36", "O–O 1.75"]}]}, "starts_in_the_search": 10030, "series": ["Ge–H, with F or GeH₃ on the centre, in which what changes is the number of GeH₃ groups on the centre", "Ge(GeH₃)–H, with H or F on the centre, in which what changes is the number of F groups on the centre", "Ge(GeH₃)F₂–H with each etchant"], "structures_ang": {"the separate cluster": ["F 1.686 1.665 -0.081", "Ge -0.024 1.128 0.013", "F -0.552 1.630 -1.627", "Ge -0.096 -1.309 0.166", "H -0.685 2.150 0.949", "H 0.650 -1.853 -1.060", "H 0.596 -1.698 1.478", "H -1.575 -1.714 0.162"], "the reactants' complex": ["F 1.358 0.668 -2.297", "Ge -0.309 1.322 -2.540", "F -0.135 1.601 -4.320", "Ge -1.975 -0.448 -2.306", "H -0.269 2.750 -1.990", "O -0.027 0.921 0.145", "O -1.075 0.807 1.103", "C -1.300 -0.473 1.483", "C -2.485 -0.548 2.394", "O -0.631 -1.412 1.104", "O 1.605 -1.608 -0.623", "O 2.023 1.521 1.584", "O 3.560 -0.628 1.015", "H -2.814 -0.425 -3.592", "H -2.831 -0.145 -1.073", "H -1.207 -1.766 -2.160", "H 0.781 1.193 0.711", "H -2.743 0.432 2.814", "H -2.277 -1.272 3.193", "H -3.337 -0.920 1.800", "H 0.814 -1.467 -0.060", "H 1.554 -0.886 -1.276", "H 2.479 2.319 1.274", "H 2.658 0.771 1.428", "H 2.892 -1.071 0.429", "H 3.689 -1.235 1.759"], "saddle 1": ["F -1.737 -1.287 -3.940", "Ge -0.677 -0.778 -2.505", "F -2.114 -0.037 -1.672", "Ge -0.124 -2.992 -1.640", "H 0.107 0.312 -3.242", "O 0.491 0.103 -0.797", "O 0.059 -0.512 0.420", "C 1.036 -0.627 1.344", "C 0.549 -1.408 2.526", "O 2.148 -0.158 1.203", "O -2.464 2.242 -0.141", "O 0.164 2.462 -0.398", "O 1.720 2.728 1.746", "H -0.166 -3.974 -2.821", "H -1.185 -3.371 -0.595", "H 1.274 -2.958 -1.008", "H -2.781 2.010 0.746", "H 0.940 -0.950 3.444", "H -0.546 -1.467 2.556", "H 0.960 -2.427 2.444", "H -2.452 1.397 -0.637", "H -0.812 2.524 -0.182", "H 0.335 1.302 -0.611", "H 0.691 2.672 0.427", "H 2.456 3.352 1.642", "H 2.128 1.843 1.690"], "intermediate 1": ["F -2.159 -1.209 -3.625", "Ge -0.858 -0.760 -2.339", "F -2.165 0.088 -1.384", "Ge -0.454 -3.041 -1.571", "H -0.126 0.215 -3.274", "O 0.498 0.033 -0.943", "O 0.269 -0.541 0.352", "C 1.407 -0.833 1.015", "C 1.091 -1.382 2.375", "O 2.517 -0.642 0.563", "O -2.172 2.692 -0.594", "O 0.384 2.465 -0.349", "O 1.176 2.525 2.129", "H -0.698 -4.000 -2.749", "H -1.445 -3.352 -0.437", "H 0.990 -3.180 -1.063", "H -2.661 2.790 0.238", "H 1.778 -2.212 2.593", "H 1.272 -0.582 3.112", "H 0.048 -1.712 2.454", "H -2.309 1.758 -0.868", "H -0.618 2.657 -0.377", "H 0.466 1.458 -0.647", "H 0.688 2.504 0.620", "H 2.144 2.564 2.183", "H 0.936 1.701 2.585"], "saddle 2": ["F 0.760 -2.280 1.491", "Ge 1.073 -0.454 1.479", "F -0.756 -0.214 1.669", "Ge 1.892 0.329 3.642", "H 2.218 -0.645 0.305", "O 1.144 0.594 -0.060", "O 0.103 1.941 -0.291", "C -0.428 1.964 -1.472", "C -1.202 3.228 -1.768", "O -0.328 1.064 -2.322", "O 0.983 -3.093 -1.113", "O -0.784 -1.454 -1.981", "O -2.440 -1.407 -0.047", "H 1.104 -0.406 4.737", "H 1.644 1.843 3.703", "H 3.391 0.010 3.724", "H -0.461 -0.498 -2.070", "H -0.683 3.762 -2.580", "H -1.280 3.882 -0.891", "H -2.204 2.952 -2.129", "H 1.888 -2.903 -1.407", "H 0.986 -2.922 -0.146", "H -1.493 -1.448 -1.229", "H -0.019 -2.067 -1.669", "H -3.202 -0.832 -0.219", "H -1.909 -0.946 0.643"], "the products' complex": ["F -1.105 -1.260 2.116", "Ge -0.693 -2.011 0.533", "F -1.928 -3.288 0.540", "Ge 1.637 -2.768 0.418", "H -0.759 -0.218 -0.960", "O -1.417 -0.890 -0.641", "O 1.854 0.940 0.210", "C 1.629 0.830 -1.081", "C 2.876 0.764 -1.913", "O 0.494 0.787 -1.562", "O -0.121 1.381 1.805", "O -3.680 0.563 -0.066", "O -2.210 2.740 0.712", "H 1.568 -4.293 0.535", "H 2.142 -2.285 -0.941", "H 2.332 -2.098 1.603", "H -2.917 -0.035 -0.247", "H 3.526 -0.041 -1.536", "H 3.430 1.710 -1.809", "H 2.629 0.589 -2.966", "H 1.004 1.071 0.769", "H -0.520 0.538 2.087", "H -4.141 0.163 0.687", "H -2.795 1.999 0.411", "H -1.973 3.218 -0.097", "H -0.864 1.893 1.391"], "saddle 3": ["F -1.954 3.512 -0.889", "Ge -1.605 1.732 -1.007", "F -1.510 1.700 -2.794", "Ge -3.572 0.589 -0.062", "H -0.040 1.754 -0.485", "O 1.083 1.267 0.019", "O 2.626 0.574 0.485", "C 2.855 -0.495 -0.227", "C 4.222 -1.091 0.045", "O 2.080 -0.995 -1.044", "O -1.092 -1.887 1.127", "O -0.076 0.394 2.209", "O -0.647 -0.666 -1.301", "H -3.286 0.433 1.435", "H -4.756 1.526 -0.335", "H -3.692 -0.752 -0.790", "H 0.645 0.958 0.888", "H 4.752 -0.574 0.853", "H 4.091 -2.154 0.294", "H 4.808 -1.023 -0.885", "H -2.040 -2.001 1.294", "H -1.035 -1.536 0.206", "H -0.498 -0.451 1.905", "H -0.817 0.975 2.443", "H -0.884 -1.119 -2.125", "H 0.342 -0.669 -1.258"], "intermediate 2": ["F 1.212 0.512 0.879", "Ge 0.318 2.023 0.497", "F -0.430 2.033 2.239", "Ge -1.795 1.777 -0.689", "H 1.227 3.228 0.751", "O -1.706 -1.968 1.282", "O -0.311 -2.266 1.180", "C 0.196 -2.007 -0.042", "C 1.633 -2.423 -0.115", "O -0.462 -1.542 -0.952", "O -1.717 -0.128 3.132", "O 0.944 -0.221 -2.932", "O 1.412 1.954 -1.462", "H -2.438 3.174 -0.712", "H -1.554 1.275 -2.117", "H -2.668 0.804 0.113", "H -1.698 -1.252 2.003", "H 2.180 -1.703 -0.736", "H 1.673 -3.409 -0.604", "H 2.086 -2.498 0.881", "H -1.250 -0.425 3.928", "H -1.231 0.675 2.830", "H 0.412 -0.770 -2.312", "H 1.252 1.143 -2.029", "H 0.341 -0.006 -3.660", "H 2.375 2.020 -1.354"]}, "run_times": ["search by a learned potential (OrbMol-v2) plus a model of solvation, 2 runs (26 atoms): 502 to 628 s each on 32 vCPUs (AMD EPYC).", "convergence of saddles, with the descents to their ends, by B3LYP-D4 in C-PCM water, in PySCF, 6 runs (26 atoms): 593 to 1,153 s each on 8 vCPUs (AMD EPYC).", "relaxation of the lowest candidates by B3LYP-D4 in C-PCM water, in PySCF, 4 runs (26 atoms): 479 to 732 s each on 8 vCPUs (AMD EPYC).", "vibrations by B3LYP-D4 in C-PCM water, in PySCF, 8 runs (18 to 26 atoms): 214 to 1,327 s each on 16 vCPUs (AMD EPYC).", "def2-TZVPD single points in PySCF, in four functionals in SMD water, and in ωB97M-V also in C-PCM and a vacuum, 9 runs (26 atoms): 582 to 874 s each on 8 vCPUs (AMD EPYC, Intel Xeon).", "search by a learned potential (OrbMol-v2) plus a model of solvation, 4 runs (8 to 9 atoms): 19 to 279 s each on 4 vCPUs (AMD EPYC).", "relaxation of the lowest candidates by B3LYP-D4 in C-PCM water, in PySCF, 5 runs (8 to 18 atoms): 30 to 259 s each on 4 vCPUs (AMD EPYC).", "vibrations by B3LYP-D4 in C-PCM water, in PySCF, 4 runs (8 to 9 atoms): 50 to 174 s each on 4 vCPUs (AMD EPYC).", "search by a learned potential (OrbMol-v2) plus a model of solvation, 2 runs (18 atoms): 284 to 634 s each on 16 vCPUs (AMD EPYC).", "def2-TZVPD single points in PySCF, in four functionals in SMD water, and in ωB97M-V also in C-PCM and a vacuum, 5 runs (8 to 18 atoms): 44 to 325 s each on 4 vCPUs (AMD EPYC)."]}